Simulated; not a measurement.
{"formula": "AlP", "space_group": "F-43m", "property": "point defect", "of": {"defect": "P on Al's site"}, "method": {"name": "HSE06 supercell at one k-point, with the atoms relaxed from where r²SCAN left them after a search in PBEsol, and corrected for its size, with r²SCAN's changes of energy in a larger supercell of 128 atoms", "program": "VASP 6.6.1, with our DFT code for the band gap and the permittivities, and pydefect 0.10.1 for the correction", "known_error": "This sort of defect wasn't checked systematically, but donors' levels deeper than 0.1 eV were 0.3 eV from measured ones on average, and anion vacancies' 0.5 eV; those tests had no larger supercell and no relaxation in the hybrid."}, "notes": ["Only the nearest neighbours are listed, so longer bonds may be left out.", "The remaining notes are on the crystal's structure and ground state.", "The gap in r²SCAN is typically 20 to 30% too narrow, by our tests."], "caution": "Some of these results are doubtful; see the notes after them.", "structure": {"cell": {"a": 5.479}, "sites": [["Al", "4a", 0, 0, 0], ["P", "4c", 0.25, 0.25, 0.25]], "relaxed_in": "r²SCAN", "starting_structure": "a measured one from the Crystallography Open Database"}, "values": {"host_band_gap_eV": 2.29, "stable_charges": [2, 1, 0, -1], "transition_levels": [{"charges": "+2/+1", "above_valence_band_eV": 1.27, "below_conduction_band_eV": 1.02}, {"charges": "+1/0", "above_valence_band_eV": 1.67, "below_conduction_band_eV": 0.62}, {"charges": "0/-1", "above_valence_band_eV": 2.29, "below_conduction_band_eV": 0.0}], "capture_of_a_carrier": {"charge_before": 1, "captures": "hole", "zero_phonon_line_eV": 1.27, "relaxation_energy_eV": 0.33, "mean_phonon_energy_meV": 43, "huang_rhys_factor": 7.6, "classical_barrier_to_nonradiative_capture_eV": 0.68, "emission_peak_if_radiative_eV": 0.94, "emission_width_at_300_K_eV": 0.34}}, "ground_state": {"method": "r²SCAN", "program": "our DFT code", "energy_above_hull_meV_per_atom": 0, "magnetic_order": "none"}, "notes_on_the_results": {"notes": ["Charges from +2 to −2 were calculated, in a supercell of 54 atoms whose images lie 11.6 Å apart. There, at one mean-value k-point, away from Γ, VASP relaxed 16 defect structures with PBEsol, and then, with r²SCAN, the best at each charge that the defect held. A relaxation stops, often at its first step in the second functional, once it is predicted to gain under 4 meV more in the first or 8 meV in the second, and that gain is counted. One that runs out of steps may have up to 50 meV left. The size correction (after Kumagai and Oba) uses a static permittivity of 9.5.", "VASP then relaxed the perfect cell and five of the defect's structures in HSE06, on the same lattice. The perfect cell's atoms hardly moved. The valence-band top is the perfect cell's highest level, moved by r²SCAN's step from its k-point to the true top, and the gap of 2.3 eV is HSE06's by our DFT code.", "With r²SCAN, VASP also relaxed the states that are stable or nearly so in a larger supercell, of 128 atoms whose images lie 15.5 Å apart, and corrected them likewise. That changed their energies by −0.07 eV at +2, +0.06 eV at +1, +0.15 eV at 0 and +0.06 eV at −1. HSE06 wasn't run in that cell, and its energies at those charges are given the same changes. A still larger cell might move a level by up to as much again, either way.", "As the Fermi level rises through the gap, the defect's charge goes from +2 to +1, then 0, then −1. (+2/+1) lies 1.27 eV above the valence-band top and 1.02 eV below the conduction-band bottom. (+1/0) lies 1.67 eV above the valence-band top and 0.62 eV below the conduction-band bottom. (0/−1) lies 2.29 eV above the valence-band top and 0.00 eV below the conduction-band bottom.", "Counting from the valence-band top, the study from r²SCAN's energies, in the same gap, has (+2/+1) at 1.19 eV; (+1/0) at 1.65 eV; (0/−1) at 2.28 eV.", "At a charge of +2, it has 4 P at 2.26 Å, where Al had 4 P at 2.37 Å. At a charge of +1, with one unpaired electron and 73% of the atoms' spin on three P, it has 4 P at 2.29 to 2.36 Å, where Al had 4 P at 2.37 Å. At a charge of 0, it has 4 P at 2.32 to 2.45 Å, where Al had 4 P at 2.37 Å. At a charge of −1, with one unpaired electron and 47% of the atoms' spin on one P, it has 3 P at 2.27 to 2.33 Å, where Al had 4 P at 2.37 Å, and lies 1.1 Å off the site.", "At a charge of −2 it can rearrange, but the best such structure that was found misses being stable by 0.49 eV where it comes nearest: it has 3 P at 2.29 to 2.39 Å, where Al had 4 P at 2.37 Å, and lies 0.9 Å off the site.", "The defect's own relaxation in HSE06 gained 0.00 eV at +2, 0.00 eV at +1, 0.00 eV at 0, 0.02 eV at −1 and 0.01 eV at −2.", "At a charge of +1 the defect can capture a hole from the valence-band top, which frees 1.27 eV. The atoms then move, by 1.5 amu^½ Å in mass-weighted distance, and give 0.33 eV to phonons, so the emission peaks at 0.94 eV. Of that relaxation, 0.05 eV is the correction for the cell's size, mostly for the ions' polarisation beyond it. The motion and its forces are only those within the cell. By the forces that set off that motion, the phonons' mean energy is 43 meV, and so the Huang–Rhys factor is 7.6. That makes the band 0.28 eV wide at half its height in the cold, and 0.34 eV at 300 K. The two states' parabolas cross 0.68 eV up, which is the classical barrier to capture without light. Any error in HSE06's gap passes into these energies. Stiff modes rule the phonons' mean energy, so the Huang–Rhys factor is a lower bound. In our one test, HSE06 put the emission of C in GaN 0.6 eV too low.", "The level (0/−1) lies so near the conduction-band bottom that the charge −1 may not be stable."]}, "run_times": {"this_property": ["Our DFT code, r²SCAN single point (2 atoms, 6×6×6 k-mesh): 3 s on 4 vCPUs (Intel Xeon).", "Our DFT code, HSE06 single point with band energies (2 atoms, 6×6×6 k-mesh, bands at 2 k-points): 7 s on 16 vCPUs (Intel Xeon).", "Our DFT code, r²SCAN single point with band energies (2 atoms, 432 k-points, bands at 4 k-points): 3 s on 4 vCPUs (Intel Xeon).", "Our DFT code, r²SCAN DFPT Γ-point phonons, permittivity and Born charges with their ground state (2 atoms, 6×6×6 k-mesh, 6×6×6 k-mesh for the density and further k-points of its own for the field's response): 7 s on 4 vCPUs (Intel Xeon).", "pydefect, finite-size charge corrections, 25 runs: 2 to 3 s each on 4 vCPUs, summing to 55 s.", "Its runs, timed or not, include those on the perfect crystal, and the semilocal search for the defect's structures."]}}